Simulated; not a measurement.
{"formula": "Na2AgYF6", "space_group": "P2_1/c", "property": "orbital make-up of the electronic states", "method": {"name": "r²SCAN, with Löwdin's projections of the states", "program": "our DFT code", "known_error": "In our tests on 61 crystals, our DFT code and VASP agreed within 0.05 eV on a centre and 1 point on a share nine times in ten, but another choice of orbitals often changes a share by 10 to 60% of itself, and typically moves a centre by 0.1 eV, or by 0.3 for an early metal's d and 0.7 for a metal's p."}, "notes": ["Our DFT code projects the states on free atoms' orbitals, made orthogonal by Löwdin's method, and our own script averages over energy, so counts and shares are approximate.", "A shell's centre is the mean energy of the middle 80% of its filled states, over all its element's atoms, and its marks are the means around their 10% and 90% points. Its count includes its share of the bonds, so a formally empty shell has one too.", "What a shell has below the lowest energy that is counted, as in the 2s bands of N, O and F, is left out, so its count can be short.", "Energies are from the valence-band top, and states are counted down to −12 eV. A shell may have gaps between its marks, so its centre is a mean and needn't be a level. Weight in a distant band can pull a mark far out, and the centre too.", "The shares of the highest filled and the lowest empty state are means over any states that are degenerate with them. Those within 0.3 eV can differ, since a flatter band nearby can outweigh that state.", "The d shell of Y is wide enough to take in part of the neighbours' states, so its weight in the filled states can be too high.", "The remaining notes are on the crystal's structure and ground state.", "r²SCAN puts Cu's and Ag's filled d levels too high, so such a compound's gap is typically 1 to 2 eV too narrow, and can close."], "caution": "Some of these results are doubtful; see the notes after them.", "structure": {"cell": {"a": 5.833, "b": 5.95, "c": 10.374, "beta": 123.08}, "sites": [["Na", "4e", 0.21, 0.0302, 0.7148], ["Ag", "2a", 0, 0, 0], ["Y", "2d", 0.5, 0, 0.5], ["F", "4e", 0.1492, 0.1697, 0.475], ["F", "4e", 0.2013, 0.7345, 0.3706], ["F", "4e", 0.4413, 0.1436, 0.2918]], "relaxed_in": "r²SCAN", "starting_structure": "a calculated one from the Alexandria database"}, "values": {"filled_shells": {"Ag 4d": {"electrons_per_atom": 9.9, "centre_eV": -0.97, "lower_mark_eV": -2.6, "upper_mark_eV": -0.2}, "Y 4d": {"electrons_per_atom": 1.0, "centre_eV": -4.16, "lower_mark_eV": -4.9, "upper_mark_eV": -3.3}, "F 2p": {"electrons_per_atom": 5.7, "centre_eV": -3.55, "lower_mark_eV": -4.6, "upper_mark_eV": -2.8}}, "shares_within_0.3_eV_of_the_valence_band_top_percent": {"Ag 4d": 77, "F 2p": 18, "Y 4d": 1, "the rest": 4}, "shares_within_0.3_eV_of_the_conduction_band_bottom_percent": {"F 2p": 5, "Ag 4d": 2, "the rest": 92}, "shares_of_the_highest_filled_state_percent": {"Ag 4d": 75, "F 2p": 21, "the rest": 3}, "shares_of_the_lowest_empty_state_percent": {"F 2p": 3, "Ag 4d": 3, "the rest": 94}}, "ground_state": {"method": "r²SCAN", "program": "our DFT code", "energy_above_hull_meV_per_atom": 87, "magnetic_order": "none"}, "notes_on_the_results": {"notes": ["The rest of the states lies in shells that aren't named, such as most elements' outer s, or in no orbital, as between the atoms. At the conduction-band bottom it is so large that the named shells are a poor description. Most metals' empty p shells aren't projected on, so their neighbours' counts and shares take in part of that weight."]}, "run_times": {"this_property": ["Our DFT code, r²SCAN single point with density of states (20 atoms, 75 k-points, 700-point k-mesh for the density of states): 91 s on 16 vCPUs (Intel Xeon)."]}}